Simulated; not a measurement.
{"series": "NH₃ splitting across the bonds of amorphous Si₄O₅N₂", "what_changes": "the bond", "about": "These values are gathered from the members' own records, and the series may have further members that aren't given here. A pair of members is compared in the methods that have both. The methods disagree on it if two put it in opposite orders, each by more than any stated margin, and it's otherwise too close to tell if one is within that margin. Signs are counted likewise. A percentage is null where the mean size is within the margin. Agreement between methods doesn't show that they're right.", "quantities": [{"quantity": "the lowest energy of reaction, in eV", "methods_and_checks": ["Plane-wave PAW DFT in VASP 6.6.1, at Γ, in periodic amorphous cells with no surface, which a learned potential quenched or annealed and DFT relaxed. The learned potential PET-MAD searched the bonds, and r²SCAN+rVV10 repeated a few. The other methods are single points at its structures. A molecule H–Y splits across a bond M–X, to give M–Y and X–H. It reacts, with no second one to help it, and energies have no zero-point term. A top is a path's highest saddle, and its barrier counts from the lowest minimum found before it, inside the film. A lowest value is among the few bonds that DFT repeated, and a typical one is a mean over about three near the potential's median. Energies over the free gas include the strain of making room in a cell of fixed volume, which a surface would spare, and which can outweigh the bonds' own energies in a dense film or for a large molecule. At a metal, Y usually ends among several cations, of which M is only one and needn't be the nearest, so a film's different bonds can give much the same products. In a silicate X may have no second Si, so that the reaction there cuts no bridge between two Si. These reactions missed our thin check against measurements: the lowest energies of reaction were about 1.1 eV (530%) too low, the measured ones lay between our lowest and typical ones, and one of three orders was wrong. In small molecules all four functionals put such tops about 0.2 eV (15%) under CCSD(T)'s, so their agreement doesn't bound the error. A typical value is also unsure by about 0.2 eV (11 to 27%), from the choice of bonds. In films with a metal, a harder search moved values by up to 0.4 eV (about half their size), and a large molecule's typical ones by far more."], "members": [{"member": "Si–N", "r²SCAN+rVV10": -1.88, "r²SCAN": -1.66, "rev-vdW-DF2": -1.43, "PBE0-D3(BJ)": -2.0}, {"member": "Si–O", "r²SCAN+rVV10": -0.66, "r²SCAN": -0.38, "rev-vdW-DF2": -0.42, "PBE0-D3(BJ)": -0.76}], "agreement": {"margin": 0.1, "all methods": {"on_each_member's_sign": {"agree": 2, "disagree": 0}, "on_each_pair's_order": {"agree": 1, "disagree": 0}}, "r²SCAN against r²SCAN+rVV10": {"on_each_member's_sign": {"agree": 2, "disagree": 0}, "on_each_pair's_order": {"agree": 1, "disagree": 0}, "mean_difference": 0.25, "mean_absolute_difference_as_percent_of_the_mean_size": 19.7, "mean_absolute_difference_in_changes_between_members_as_percent_of_their_mean_size": 4.9}, "rev-vdW-DF2 against r²SCAN+rVV10": {"on_each_member's_sign": {"agree": 2, "disagree": 0}, "on_each_pair's_order": {"agree": 1, "disagree": 0}, "mean_difference": 0.345, "mean_absolute_difference_as_percent_of_the_mean_size": 27.2, "mean_absolute_difference_in_changes_between_members_as_percent_of_their_mean_size": 17.2}, "PBE0-D3(BJ) against r²SCAN+rVV10": {"on_each_member's_sign": {"agree": 2, "disagree": 0}, "on_each_pair's_order": {"agree": 1, "disagree": 0}, "mean_difference": -0.11, "mean_absolute_difference_as_percent_of_the_mean_size": 8.7, "mean_absolute_difference_in_changes_between_members_as_percent_of_their_mean_size": 1.6}}}, {"quantity": "a typical top over the free gas, in eV", "methods_and_checks": ["Plane-wave PAW DFT in VASP 6.6.1, at Γ, in periodic amorphous cells with no surface, which a learned potential quenched or annealed and DFT relaxed. The learned potential PET-MAD searched the bonds, and r²SCAN+rVV10 repeated a few. The other methods are single points at its structures. A molecule H–Y splits across a bond M–X, to give M–Y and X–H. It reacts, with no second one to help it, and energies have no zero-point term. A top is a path's highest saddle, and its barrier counts from the lowest minimum found before it, inside the film. A lowest value is among the few bonds that DFT repeated, and a typical one is a mean over about three near the potential's median. Energies over the free gas include the strain of making room in a cell of fixed volume, which a surface would spare, and which can outweigh the bonds' own energies in a dense film or for a large molecule. At a metal, Y usually ends among several cations, of which M is only one and needn't be the nearest, so a film's different bonds can give much the same products. In a silicate X may have no second Si, so that the reaction there cuts no bridge between two Si. These reactions missed our thin check against measurements: the lowest energies of reaction were about 1.1 eV (530%) too low, the measured ones lay between our lowest and typical ones, and one of three orders was wrong. In small molecules all four functionals put such tops about 0.2 eV (15%) under CCSD(T)'s, so their agreement doesn't bound the error. A typical value is also unsure by about 0.2 eV (11 to 27%), from the choice of bonds. In films with a metal, a harder search moved values by up to 0.4 eV (about half their size), and a large molecule's typical ones by far more."], "members": [{"member": "Si–N", "note": "It's over 3 bonds. M and X stay bonded at 2 of them. A doubt at one of them: The path's stretches weren't all joined by saddles' own descents, so it may have a further hump.", "r²SCAN+rVV10": 2.21, "r²SCAN": 2.49, "rev-vdW-DF2": 2.21, "PBE0-D3(BJ)": 2.17}, {"member": "Si–O", "note": "It's over 3 bonds. M and X stay bonded at 2 of them.", "r²SCAN+rVV10": 2.25, "r²SCAN": 2.53, "rev-vdW-DF2": 2.29, "PBE0-D3(BJ)": 2.2}], "agreement": {"margin": 0.1, "all methods": {"on_each_member's_sign": {"agree": 2, "disagree": 0}, "on_each_pair's_order": {"agree": 0, "disagree": 0, "too_close_to_tell": 1}}, "r²SCAN against r²SCAN+rVV10": {"on_each_member's_sign": {"agree": 2, "disagree": 0}, "on_each_pair's_order": {"agree": 0, "disagree": 0, "too_close_to_tell": 1}, "mean_difference": 0.28, "mean_absolute_difference_as_percent_of_the_mean_size": 12.6, "mean_absolute_difference_in_changes_between_members_as_percent_of_their_mean_size": null}, "rev-vdW-DF2 against r²SCAN+rVV10": {"on_each_member's_sign": {"agree": 2, "disagree": 0}, "on_each_pair's_order": {"agree": 0, "disagree": 0, "too_close_to_tell": 1}, "mean_difference": 0.02, "mean_absolute_difference_as_percent_of_the_mean_size": 0.9, "mean_absolute_difference_in_changes_between_members_as_percent_of_their_mean_size": null}, "PBE0-D3(BJ) against r²SCAN+rVV10": {"on_each_member's_sign": {"agree": 2, "disagree": 0}, "on_each_pair's_order": {"agree": 0, "disagree": 0, "too_close_to_tell": 1}, "mean_difference": -0.045, "mean_absolute_difference_as_percent_of_the_mean_size": 2.0, "mean_absolute_difference_in_changes_between_members_as_percent_of_their_mean_size": null}}}, {"quantity": "a typical barrier, in eV", "methods_and_checks": ["Plane-wave PAW DFT in VASP 6.6.1, at Γ, in periodic amorphous cells with no surface, which a learned potential quenched or annealed and DFT relaxed. The learned potential PET-MAD searched the bonds, and r²SCAN+rVV10 repeated a few. The other methods are single points at its structures. A molecule H–Y splits across a bond M–X, to give M–Y and X–H. It reacts, with no second one to help it, and energies have no zero-point term. A top is a path's highest saddle, and its barrier counts from the lowest minimum found before it, inside the film. A lowest value is among the few bonds that DFT repeated, and a typical one is a mean over about three near the potential's median. Energies over the free gas include the strain of making room in a cell of fixed volume, which a surface would spare, and which can outweigh the bonds' own energies in a dense film or for a large molecule. At a metal, Y usually ends among several cations, of which M is only one and needn't be the nearest, so a film's different bonds can give much the same products. In a silicate X may have no second Si, so that the reaction there cuts no bridge between two Si. These reactions missed our thin check against measurements: the lowest energies of reaction were about 1.1 eV (530%) too low, the measured ones lay between our lowest and typical ones, and one of three orders was wrong. In small molecules all four functionals put such tops about 0.2 eV (15%) under CCSD(T)'s, so their agreement doesn't bound the error. A typical value is also unsure by about 0.2 eV (11 to 27%), from the choice of bonds. In films with a metal, a harder search moved values by up to 0.4 eV (about half their size), and a large molecule's typical ones by far more."], "members": [{"member": "Si–N", "note": "It's over 3 bonds. M and X stay bonded at 2 of them. A doubt at one of them: The path's stretches weren't all joined by saddles' own descents, so it may have a further hump.", "r²SCAN+rVV10": 2.27, "r²SCAN": 2.26, "rev-vdW-DF2": 2.16, "PBE0-D3(BJ)": 2.22}, {"member": "Si–O", "note": "It's over 3 bonds. M and X stay bonded at 2 of them.", "r²SCAN+rVV10": 2.39, "r²SCAN": 2.39, "rev-vdW-DF2": 2.33, "PBE0-D3(BJ)": 2.36}], "agreement": {"margin": 0.1, "all methods": {"on_each_member's_sign": {"agree": 2, "disagree": 0}, "on_each_pair's_order": {"agree": 1, "disagree": 0}}, "r²SCAN against r²SCAN+rVV10": {"on_each_member's_sign": {"agree": 2, "disagree": 0}, "on_each_pair's_order": {"agree": 1, "disagree": 0}, "mean_difference": -0.005, "mean_absolute_difference_as_percent_of_the_mean_size": 0.2, "mean_absolute_difference_in_changes_between_members_as_percent_of_their_mean_size": 8.3}, "rev-vdW-DF2 against r²SCAN+rVV10": {"on_each_member's_sign": {"agree": 2, "disagree": 0}, "on_each_pair's_order": {"agree": 1, "disagree": 0}, "mean_difference": -0.085, "mean_absolute_difference_as_percent_of_the_mean_size": 3.6, "mean_absolute_difference_in_changes_between_members_as_percent_of_their_mean_size": 41.7}, "PBE0-D3(BJ) against r²SCAN+rVV10": {"on_each_member's_sign": {"agree": 2, "disagree": 0}, "on_each_pair's_order": {"agree": 1, "disagree": 0}, "mean_difference": -0.04, "mean_absolute_difference_as_percent_of_the_mean_size": 1.7, "mean_absolute_difference_in_changes_between_members_as_percent_of_their_mean_size": 16.7}}}, {"quantity": "a typical energy of reaction, in eV", "methods_and_checks": ["Plane-wave PAW DFT in VASP 6.6.1, at Γ, in periodic amorphous cells with no surface, which a learned potential quenched or annealed and DFT relaxed. The learned potential PET-MAD searched the bonds, and r²SCAN+rVV10 repeated a few. The other methods are single points at its structures. A molecule H–Y splits across a bond M–X, to give M–Y and X–H. It reacts, with no second one to help it, and energies have no zero-point term. A top is a path's highest saddle, and its barrier counts from the lowest minimum found before it, inside the film. A lowest value is among the few bonds that DFT repeated, and a typical one is a mean over about three near the potential's median. Energies over the free gas include the strain of making room in a cell of fixed volume, which a surface would spare, and which can outweigh the bonds' own energies in a dense film or for a large molecule. At a metal, Y usually ends among several cations, of which M is only one and needn't be the nearest, so a film's different bonds can give much the same products. In a silicate X may have no second Si, so that the reaction there cuts no bridge between two Si. These reactions missed our thin check against measurements: the lowest energies of reaction were about 1.1 eV (530%) too low, the measured ones lay between our lowest and typical ones, and one of three orders was wrong. In small molecules all four functionals put such tops about 0.2 eV (15%) under CCSD(T)'s, so their agreement doesn't bound the error. A typical value is also unsure by about 0.2 eV (11 to 27%), from the choice of bonds. In films with a metal, a harder search moved values by up to 0.4 eV (about half their size), and a large molecule's typical ones by far more."], "members": [{"member": "Si–N", "note": "It's over 3 bonds. M and X stay bonded at 2 of them.", "r²SCAN+rVV10": 1.76, "r²SCAN": 2.04, "rev-vdW-DF2": 1.81, "PBE0-D3(BJ)": 1.71}, {"member": "Si–O", "note": "It's over 3 bonds. M and X stay bonded at 2 of them.", "r²SCAN+rVV10": 1.56, "r²SCAN": 1.83, "rev-vdW-DF2": 1.6, "PBE0-D3(BJ)": 1.49}], "agreement": {"margin": 0.1, "all methods": {"on_each_member's_sign": {"agree": 2, "disagree": 0}, "on_each_pair's_order": {"agree": 1, "disagree": 0}}, "r²SCAN against r²SCAN+rVV10": {"on_each_member's_sign": {"agree": 2, "disagree": 0}, "on_each_pair's_order": {"agree": 1, "disagree": 0}, "mean_difference": 0.275, "mean_absolute_difference_as_percent_of_the_mean_size": 16.6, "mean_absolute_difference_in_changes_between_members_as_percent_of_their_mean_size": 5.0}, "rev-vdW-DF2 against r²SCAN+rVV10": {"on_each_member's_sign": {"agree": 2, "disagree": 0}, "on_each_pair's_order": {"agree": 1, "disagree": 0}, "mean_difference": 0.045, "mean_absolute_difference_as_percent_of_the_mean_size": 2.7, "mean_absolute_difference_in_changes_between_members_as_percent_of_their_mean_size": 5.0}, "PBE0-D3(BJ) against r²SCAN+rVV10": {"on_each_member's_sign": {"agree": 2, "disagree": 0}, "on_each_pair's_order": {"agree": 1, "disagree": 0}, "mean_difference": -0.06, "mean_absolute_difference_as_percent_of_the_mean_size": 3.6, "mean_absolute_difference_in_changes_between_members_as_percent_of_their_mean_size": 10.0}}}]}